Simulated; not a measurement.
{"formula": "Cs2CdHfTe4", "space_group": "Fddd", "property": "relaxed structure and formation energy", "method": {"name": "r²SCAN+rVV10", "program": "dft"}, "notes": ["A learned potential took the relaxation's first steps, and DFT finished it. No distortion of lower symmetry was looked for, except any that an order of spins or orbitals brings, so the crystal may be unstable against one.", "The values with spin–orbit coupling rest on a further run, with no atom moved. All the others leave it out.", "The hull is built from a list of measured and predicted phases of these elements, in the same method. Most of those were relaxed by a learned potential and then loosely by DFT, which in a few left the potential's cell as it was.", "In our tests the cohesive energies of 22 transition metals missed by 0.4 eV per atom on average, and a compound carries its elements' errors in proportion.", "The formation energy is relative to bcc Cs, hcp Cd, hcp Hf and trigonal Te.", "Our list of phases has no other structure of this formula, so none was compared.", "The gap in r²SCAN+rVV10 is typically 20 to 30% too narrow, by our tests."], "values": {"formation_energy_eV_per_atom": -1.047, "energy_above_hull_meV_per_atom": 16, "cohesive_energy_eV_per_atom": 3.5, "band_gap_eV": 2.39, "gap_is_direct": false, "least_direct_gap_eV": 2.46, "density_g_per_cm3": 5.2, "volume_Å3_per_atom": 42.61, "magnetic_order": "none", "formation_energy_with_spin_orbit_eV_per_atom": -1.044, "band_gap_with_spin_orbit_eV": 2.35, "least_direct_gap_with_spin_orbit_eV": 2.44, "dimensions_of_bonding": 3, "is_polar": false, "nearest_neighbours_Å": {"Hf–Te": 2.73, "Cd–Te": 2.84, "Cs–Te": 3.93}, "neighbours": {"Cs": "8 Te at 3.93 to 4.09 Å", "Cd": "4 Te at 2.84 Å and 2 Hf at 3.33 Å [CdTe₄ tetrahedron, angles 103 to 113°]", "Hf": "4 Te at 2.73 Å and 2 Cd at 3.33 Å [HfTe₄ tetrahedron]", "Te": "1 Hf at 2.73 Å, 1 Cd at 2.84 Å (Hf–Te–Cd 74°) and 4 Cs at 3.93 to 4.09 Å"}, "lowest_mixture_of_other_formulas": [{"formula": "Cs2HfTe3", "space_group": "Cmcm", "share_of_atoms": 0.5, "formation_energy_eV_per_atom": -1.227, "structure_is_from": "Alexandria"}, {"formula": "Cs2Cd3Te4", "space_group": "Ibam", "share_of_atoms": 0.375, "formation_energy_eV_per_atom": -0.872, "structure_is_from": "the Materials Project"}, {"formula": "HfTe2", "space_group": "P-3m1", "share_of_atoms": 0.125, "formation_energy_eV_per_atom": -0.981, "structure_is_from": "the Materials Project"}], "energy_above_that_mixture_meV_per_atom": 16}, "structure": {"origin_choice": 2, "cell": {"a": 6.66, "b": 15.156, "c": 27.02}, "sites": [["Cs", "16g", 0.125, 0.125, 0.4442], ["Cd", "8a", 0.125, 0.125, 0.125], ["Hf", "8b", 0.125, 0.125, 0.625], ["Te", "32h", 0.1111, 0.2706, 0.933]], "relaxed_in": "r²SCAN+rVV10", "before_relaxation": {"source": "a calculated one from the Alexandria database", "space_group": "Fddd", "origin_choice": 2, "cell": {"a": 6.722, "b": 15.793, "c": 27.727}, "sites": [["Cs", "16g", 0.125, 0.125, 0.444], ["Cd", "8a", 0.125, 0.125, 0.125], ["Hf", "8b", 0.125, 0.125, 0.625], ["Te", "32h", 0.1092, 0.2732, 0.9318]]}}, "notes_on_the_results": {"notes": ["Through its 4 Te, Cd shares edges with 2 Hf. Through its 4 Te, Hf shares edges with 2 Cd. That count leaves out Cs.", "No moments survive from a start with parallel spins.", "The band gap is indirect, from Γ to a point near k = (0, 0.98, 0). The least direct gap lies at Γ. Here k is in the reciprocal axes of the conventional cell."], "on_the_method": {"known_error": "On compounds with a large volume per atom in our tests, it missed measured formation enthalpies by 0.06 eV per atom and volumes by 1.7% on average. Its competing phases and elements may have used any of our builds. Put on one zero, their energies agreed within 0.13 meV per atom in nine of ten, but about one magnetic run in fifty ended in another state."}}, "run_times": {"relaxation_and_ground_state": ["The learned potential PET-MAD, first guess at the structure, which DFT may not use (16 atoms): 11 s on 4 vCPUs (AMD EPYC).", "r²SCAN+rVV10 single point, 2 runs (16 atoms): 10 s (12 k-points) and 24 s (20 k-points, spin-polarised) on 4 vCPUs (Intel Xeon).", "r²SCAN+rVV10 relaxation, 2 runs (16 atoms): 18 s (81 k-points, 2 steps) and 27 s (20 k-points, 7 steps) on 16 vCPUs (Intel Xeon).", "r²SCAN+rVV10 single point with band energies (16 atoms, 20 k-points, bands at 31 k-points): 21 s on 16 vCPUs (Intel Xeon).", "r²SCAN+rVV10 single point with band energies, 2 runs (16 atoms, 20 k-points): 15 s (bands at 7 k-points) and 16 s (bands at 8 k-points) on 4 vCPUs (Intel Xeon).", "r²SCAN+rVV10+SOC single point with band energies (16 atoms, 12 k-points, bands at 8 k-points): 24 s on 16 vCPUs (Intel Xeon).", "Together these used 29 vCPU-minutes."]}}